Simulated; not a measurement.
{"formula": "LaInTe2", "space_group": "Amm2", "property": "refractive index and optical absorption", "method": {"name": "r²SCAN+rVV10 by independent particles, moved to HSE06's gap, without excitons, local fields, phonons or spin–orbit coupling", "program": "dft", "known_error": "In our tests on 54 crystals with direct gaps over 1.2 eV, it missed the refractive index measured below the gap by 3% on average, while Abbe numbers were about a quarter too high, and absorption near the edge was often only half the measured."}, "notes": ["If p, d or f levels of Te form a band edge, spin–orbit coupling mixes them, which can shrink the spread between polarisations. r²SCAN+rVV10 misplaces the f levels of La, so the transitions from or to them are unreliable.", "Coordinates of k are in the reciprocal axes of the conventional cell."], "caution": "The crystal's structure or ground state is in some doubt; see the notes after the results.", "structure": {"cell": {"a": 4.653, "b": 4.427, "c": 12.048}, "sites": [["La", "2a", 0, 0, 0], ["In", "2b", 0.5, 0, 0.1981], ["Te", "2a", 0, 0, 0.7104], ["Te", "2b", 0.5, 0, 0.4344]], "relaxed_in": "r²SCAN+rVV10", "starting_structure": "a calculated one from the Alexandria database"}, "values": {"refractive_index_at_long_wavelengths": 4.24, "electronic_permittivity": 18.3, "refractive_index_at_589_nm": 3.38, "refractive_index_at_589_nm_by_polarisation": {"along a": 2.38, "along b": 2.97, "along c": 4.79}, "birefringence_at_long_wavelengths": 1.244, "birefringence_at_589_nm": 2.409, "abbe_number": null, "onset_of_direct_absorption_at_1_per_μm_eV": 0.72, "onset_above_band_gap_eV": 0.26, "onset_of_direct_absorption_at_10_per_μm_eV": 1.23, "direct_absorption_at_589_nm_per_μm": 54, "efficiency_of_an_ideal_solar_cell_0.5_μm_thick_by_direct_absorption_percent": 10.8}, "ground_state": {"method": "r²SCAN+rVV10", "program": "dft", "energy_above_hull_meV_per_atom": 0, "magnetic_order": "none"}, "notes_on_the_results": {"notes": ["Every transition is moved up by 0.15 eV, which makes the least direct gap 0.66 eV, as in HSE06. The band gap in HSE06 is 0.45 eV, and without phonons nothing is absorbed between the two.", "The transition across r²SCAN+rVV10's least direct gap, at a point near k = (0.5, 0, 0.56), is allowed: its Kane energy 2|p|²/m is 1.46 eV, as a mean over polarisations (4.4 along a, 0.00 along b and 0.00 along c).", "Some polarisation reaches 1 per μm at 0.66 eV, and at 1.37 eV all of them do, a spread of 0.70 eV. By axis, it is first reached at 0.66 eV along a, 0.95 eV along b and 1.37 eV along c.", "Up to 8 eV, the mean ε₂, smoothed, has peaks of 23 at 1.8 eV and 15 at 3.2 eV.", "Light of 589 nm lies above the direct gap, so the index there is the real part of a complex one, which we haven't tested and which can change fast with the wavelength. The mean index doesn't rise from 656 nm to 486, where it is 4.32 and 3.04, so it has no Abbe number.", "The mean indices, the absorption, its onsets and the efficiency are from n and k averaged over the three principal polarisations, whose permittivities are the eigenvalues of the complex tensor. The electronic permittivity is the mean of those eigenvalues in the static limit, and so needn't be the mean index squared. At 589 nm the three polarisations have indices of 2.38, 2.97 and 4.79, and coefficients 4πk/λ of 68, 66 and 28 per μm. Where the polarisations differ much, a real film or powder can be far from their mean, depending on its grains' size and orientation. Strong transitions at lower photon energies push at least one polarisation's ε₁ near or below zero there. Local fields and those transitions' lifetimes would move and weaken that resonance, so the values at this wavelength are only rough.", "Sunlight (AM1.5G) offers 66.8 mA/cm² above the band gap of 0.45 eV, of which a film 500 nm thick on a mirror, with no reflection at its front, absorbs 58.8 by direct transitions. With only the radiative loss of a perfect absorber with that gap, a film's efficiency would be 10.8%.", "The onsets share the error of HSE06's gap. In our tests on 27 semiconductors to which it gave under 1 eV, HSE06 missed the measured gap by 0.2 eV on average.", "The remaining notes are on the crystal's structure and ground state.", "In r²SCAN+rVV10, a gap as narrow as this crystal's is often half the real one, or less."]}, "run_times": {"this_property": ["HSE06 single point with band energies (4 atoms, 144 k-points, bands at 8 k-points): 29 s on 16 vCPUs (AMD EPYC).", "r²SCAN+rVV10 single point with independent-particle optics, 2 runs (4 atoms, 270 k-points): 26 s (1 k-point for the optics, 20 empty bands) and 5.0 min (35 empty bands) on 4 vCPUs (AMD EPYC).", "Together these used 30 vCPU-minutes."]}}